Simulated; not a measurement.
{"formula": "C16H24MnN6O10S4", "space_group": "P-1", "property": "magnetic ground state among collinear orders", "method": {"name": "r²SCAN+rVV10", "program": "dft", "known_error": "On insulators without a U in our tests, it told rightly whether a magnet has a net moment or is an antiferromagnet in 124 of 135, missed measured ordered moments by 0.4 μB on average, and gave an order to 9 of 22 that really have none. Its competing phases and elements may have used any of our builds. Put on one zero, their energies agreed within 0.13 meV per atom in nine of ten, but about one magnetic run in fifty ended in another state."}, "notes": ["The moments are spins alone, and a site's is that within a sphere whose radius is about 0.4 of its atom's shortest bond.", "Without a U, the gap in r²SCAN+rVV10 of a compound with moments on an open d shell can be several times too narrow."], "caution": "Some of these results are doubtful; see the notes after them.", "values": {"magnetic_order": "ferromagnetic", "kind_of_order_is_decided_in_this_method": false, "net_moment_μB_per_formula_unit": 5.0, "magnetisation_T": 0.097, "site_moments_μB": {"Mn": 4.23}}, "structure": {"cell": {"a": 6.591, "b": 9.559, "c": 10.65, "alpha": 63.75, "beta": 88.05, "gamma": 84.13}, "sites": [["N", "2i", 0.3363, 0.8072, 0.5836], ["N", "2i", 0.3913, 0.559, 0.8288], ["N", "2i", 0.4122, 0.6674, 0.5896], ["H", "2i", -0.0055, 0.485, 0.4041], ["H", "2i", 0.0307, 0.6956, 0.0689], ["H", "2i", 0.0615, 0.4397, 0.1947], ["H", "2i", 0.0713, 0.2629, 0.6428], ["H", "2i", 0.2149, 0.0064, 0.6647], ["H", "2i", 0.2179, 0.7056, 0.1569], ["H", "2i", 0.3368, 0.1518, 0.8587], ["H", "2i", 0.3433, 0.904, 0.3673], ["H", "2i", 0.3512, 0.6693, 0.8174], ["H", "2i", 0.3954, 0.9756, 0.8896], ["H", "2i", 0.3578, 0.4657, 0.9184], ["H", "2i", 0.445, 0.6524, 0.501], ["Mn", "1a", 0, 0, 0], ["C", "2i", 0.0589, 0.3707, 0.4166], ["C", "2i", 0.0962, 0.3466, 0.2983], ["C", "2i", 0.1017, 0.2475, 0.5487], ["C", "2i", 0.1824, 0.102, 0.5618], ["C", "2i", 0.1777, 0.2008, 0.3114], ["C", "2i", 0.2227, 0.075, 0.444], ["C", "2i", 0.307, 0.9209, 0.4605], ["C", "2i", 0.4289, 0.5395, 0.7141], ["O", "2i", 0.0814, 0.7518, 0.1169], ["O", "2i", 0.1204, 0.0508, 0.1645], ["O", "2i", 0.1512, 0.3313, 0.0395], ["O", "2i", 0.2885, 0.0478, 0.9017], ["O", "2i", 0.451, 0.1518, 0.1511], ["S", "2i", 0.2295, 0.1821, 0.1548], ["S", "2i", 0.499, 0.6383, 0.2828]], "relaxed_in": "r²SCAN+rVV10", "starting_structure": "a measured one from the Crystallography Open Database"}, "ground_state": {"method": "r²SCAN+rVV10", "program": "dft", "energy_above_hull_meV_per_atom": 200}, "notes_on_the_results": {"notes": ["The lowest orders that were compared lie within 1 meV per magnetic atom of each other, so in this method the crystal would order only below about 10 K, if at all, unless other pairs of spins couple more strongly.", "The magnetic order is undecided, since the lowest states are too close to rank with confidence. One of them has opposed spins and no net moment, and the values are for another.", "This is the lowest state found from eight collinear starts. With the full k-points, and relaxed only where that promised a gain, the best other state, in which the share of Mn–Mn pairs that are opposed is all at 6.59 Å, all at 9.56 Å and all at 10.65 Å, lies within 0.1 meV per Mn of it.", "Holding a net 1 μB per Mn in place of 5 costs 2.1 eV with no atom moved, so that wasn't relaxed. Holding a net 3 μB per Mn in place of 5 costs 1.8 eV with no atom moved, so that wasn't relaxed."]}}